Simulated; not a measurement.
{"formula": "La2Mg4IrPt", "space_group": "Amm2", "property": "plasma frequency and Fermi velocity", "method": {"name": "r²SCAN", "program": "The DFT code and BoltzTraP2 26.3.1", "known_error": "In our tests on 28 metals, its plasma frequencies missed the measured ones by 13% in the median and were mostly too high, most of all in the magnets Fe and FeSn, at 1.7 and 2.6 times the measured."}, "notes": ["BoltzTraP2 interpolated the bands from 1340 irreducible k-points. The sums over the Fermi surface are at 300 K, without spin–orbit coupling. The plasma frequency is Drude's, unscreened. All electrons are taken to have one mean free path λ, which isn't calculated. Correlations that make electrons heavier are left out."], "values": {"plasma_frequency_eV": 3.05, "rms_fermi_velocity_1e5_m_per_s": 3.74, "resistivity_times_mean_free_path_1e-16_ohm_m2": 21.8, "lowest_plasma_frequency_eV": 2.17, "highest_plasma_frequency_eV": 3.75, "resistivity_times_mean_free_path_along_best_axis_1e-16_ohm_m2": 15.4, "resistivity_times_mean_free_path_along_worst_axis_1e-16_ohm_m2": 38.8}, "structure": {"cell": {"a": 8.397, "b": 4.238, "c": 10.427}, "sites": [["La", "2a", 0, 0, 0], ["La", "2b", 0.5, 0, 0.1245], ["Mg", "4c", 0.1916, 0, 0.7207], ["Mg", "4c", 0.3028, 0, 0.4055], ["Ir", "2a", 0, 0, 0.2897], ["Pt", "2b", 0.5, 0, 0.8368]], "relaxed_in": "r²SCAN", "starting_structure": "a calculated one from the Open Quantum Materials Database"}, "ground_state": {"method": "r²SCAN", "program": "dft", "energy_above_hull_meV_per_atom": 1, "magnetic_order": "none"}, "notes_on_the_results": {"notes": ["The plasma frequency is 3.75 eV along b, 3.01 along a and 2.17 along c, with a root mean square of 3.05. On their own k-mesh, these sums have 0.59 states per eV and atom at the Fermi level.", "The resistivity times λ is 15.4 × 10⁻¹⁶ Ω m² along b, 21.2 along a and 38.8 along c, with a harmonic mean of 21.8."]}, "run_times": {"this_property": ["r²SCAN single point with band energies (8 atoms, 240 k-points, bands at 88 k-points): 29 s on 4 vCPUs (AMD EPYC).", "r²SCAN single point with band energies, 6 runs (8 atoms, 240 k-points): from 15 s (bands at 204 k-points) to 36 s (bands at 1,340 k-points) on 16 vCPUs (AMD EPYC), summing to 2.4 min.", "BoltzTraP2, band interpolation and Boltzmann transport, 4 runs (8 atoms, 5 bands): from 3 s (88 irreducible k-points) to 9 s (1,340 irreducible k-points) on 4 vCPUs (AMD EPYC), summing to 20 s.", "Together these used 42 vCPU-minutes."]}}